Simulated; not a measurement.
{"formula": "Y4IrAl3", "space_group": "Pmm2", "property": "Bader charges", "method": {"name": "r²SCAN, with Bader's analysis of the density", "program": "our DFT code", "known_error": "In our tests on over 100 crystals, our DFT code's and VASP's mean charges of an element differed by 0.01 e in the median, and by about 0.3 e at most, in perchlorates, where our DFT code's match a calculation with all the electrons."}, "notes": ["Sites are numbered by element in the order of the structure's list, and are given only where an element's atoms differ by 0.05 e or more.", "A Bader charge is not an oxidation state: in a salt it's usually smaller, and in an alloy it also counts how the atoms share the space.", "Our own script averages the atoms' charges, and gives any maximum of the density on a bond between two like atoms of a non-metal or metalloid to those atoms.", "Electrons between the atoms, as in an electride, count as an atom's unless the density has a maximum there.", "The values leave out spin–orbit coupling."], "caution": "The crystal's structure or ground state is in some doubt; see the notes after the results.", "structure": {"cell": {"a": 3.934, "b": 4.379, "c": 11.147}, "sites": [["Y", "1a", 0, 0, 0], ["Y", "1b", 0, 0.5, 0.319], ["Y", "1c", 0.5, 0, 0.5348], ["Y", "1d", 0.5, 0.5, 0.8049], ["Ir", "1a", 0, 0, 0.7279], ["Al", "1b", 0, 0.5, 0.6012], ["Al", "1c", 0.5, 0, 0.2323], ["Al", "1d", 0.5, 0.5, 0.0947]], "relaxed_in": "r²SCAN", "starting_structure": "a calculated one from the Alexandria database"}, "values": {"mean_charges_e": {"Y": 1.5, "Ir": -3.08, "Al": -0.97}, "charges_of_unlike_sites_e": {"Y1": 1.46, "Y2": 1.43, "Y3": 1.52, "Y4": 1.6, "Al1": -0.2, "Al2": -1.37, "Al3": -1.35}, "mean_basin_volumes_Å3": {"Y": 18.0, "Ir": 36.4, "Al": 27.9}}, "ground_state": {"method": "r²SCAN", "program": "our DFT code", "energy_above_hull_meV_per_atom": 68, "magnetic_order": "ferromagnetic", "kind_of_order_is_decided_in_this_method": false}, "notes_on_the_results": {"notes": ["The remaining notes are on the crystal's structure and ground state.", "The magnetic order is undecided, since a rougher run with opposed spins, which are slight within the atomic spheres, ended near or below parallel spins and wasn't followed up. DFT often gives a metal weak moments that the real one lacks, so this one's may not be real."]}, "run_times": {"this_property": ["Our DFT code, r²SCAN single point with Bader charges (8 atoms, 432 k-points, spin-polarised): 40 s on 16 vCPUs (AMD EPYC)."]}}